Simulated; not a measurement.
{"step": "SiCl3* → SiCl2* + Cl*", "face": "tetragonal MoSi₂(110)", "about": "Part of a network of reactions for the thermal atomic layer deposition of MoSi2 on itself. The slab was cut from the crystal at rev-vdW-DF2's lattice (a = 3.215, c = 7.867 Å), and is 6.8 Å thick, with its lowest 50% of atoms held and Mo and Si outermost. In rev-vdW-DF2 its surface energy is 8% above that of the lowest face that was tried, (112), at chemical potentials midway between those of the film's equilibria with its two neighbouring solids. In rev-vdW-DF2's tests of this slab with Cl, CO and an adatom, a finer k-mesh than the energies' moved an energy of adsorption by up to 0.005 eV (0.2%), a wider cell (where the site was the same) by 0.007 eV (0.3%), and more held layers by 0.04 eV (2.1%), where the percentages are of those energies' mean size. The film is taken to be this form of the crystal, though it may grow in another, or be amorphous.", "method": "Plane-wave PAW DFT in our DFT code. rev-vdW-DF2 made the structures and vibrations, from starts that learned potentials proposed, and r²SCAN+rVV10, optB88-vdW and RPBE are single points on those structures. optB88-vdW is close kin to rev-vdW-DF2, so their agreement shows little, and RPBE has no dispersion, so it binds large fragments too weakly. A star marks what is adsorbed. Each fragment is alone in its cell on a clean face, where a film that grows is crowded and rough. Energies are electronic, with no zero-point energy unless they say so. The slab is Mo28Si56, with its lowest 42 atoms held, in a cell of 1.25 nm² by 25 Å, with a dipole correction. Its k-mesh is 2×2 shifted for structures and 3×3 for energies, which are extrapolated from a Gaussian smearing of 0.2 eV. Each energy had a search for lower electronic states. rev-vdW-DF2's also tested for a magnet, and the other methods have spin only where it found one. Wavenumbers are with the slab held still, so by the reduced mass the stretch of a bond to one of its atoms is too low, by up to about half where that atom is much the lighter. Reactants and products are each at their lowest found, and apart, from runs that aren't among those timed here. Atoms count as bonded within 1.22 times the sum of their covalent radii plus 0.1 Å, and hollows of different stacking aren't told apart.", "search": "The learned potential PET-MAD began 18 scans and 40 guesses with the bonds half made, and refined the lowest, which it also tried at 24 other places. Another learned potential climbed from 32 copies of the lowest tops. DFT tried 3 of the lowest paths, and a lower one may exist. Moves between sites and conformers are taken to be faster than the step. One calculator jumped between all these structures, which is the likely cause of any warning on its trajectory's energy.", "known_errors": ["Against 15 barriers of small molecules on Ru, Rh, Ir and NiAl, derived from measurements (three are those of functionals that match molecular beams, one of them RPBE), the mean absolute error was 0.41 eV (46% of the mean size) in rev-vdW-DF2, 0.50 (55%) in r²SCAN+rVV10, 0.35 (39%) in optB88-vdW and 0.16 (18%) in RPBE. On average rev-vdW-DF2 put the 7 from the gas 0.56 eV (77%) too low, the 5 splittings on the surface 0.29 eV (31%) too low and the 3 recombinations 0.28 eV (22%) too high. In rev-vdW-DF2, 29 differences between them of over 0.2 eV (0.87 on average) were 58% off, and 86% had the right sign. So rev-vdW-DF2 missed our pass mark (0.2 eV and 25%, with differences under 50% off and 85% right in sign). RPBE met it. Trends between faces are barely tested. No measured case had a halogen, a precursor or a large ligand, or was on Mo or a silicide.", "A random 162 steps were searched again on PET-MAD alone, about three times as hard and from another seed. In rev-vdW-DF2 its top was over 0.1 eV lower (about 14% of a typical barrier) in 24, and that much higher in 11. Only 10 of the lower ones were converged saddles that lead to the products, and those were at most 0.5 eV lower.", "As a test of the program alone, VASP made r²SCAN+rVV10 single points on the same structures for 1099 steps of smaller fragments without spin. Its barriers differed from our DFT code's by a mean 0.004 eV (0.6% of their mean size), and by at most 0.03."], "outcome": "The top is a saddle that was converged on DFT's forces, with a negative curvature along its mode. DFT relaxations from its two sides gave the structures before and after it. Those could stop at 0.05 eV/Å, so either may be a shelf and no true minimum.", "top_above_the_reactants_eV": {"rev-vdW-DF2": 0.05, "r²SCAN+rVV10": 0.0, "optB88-vdW": 0.01, "RPBE": -0.1, "range": "0.15 eV, of values near zero (0.05 eV without RPBE)"}, "reaction_energy_eV": {"rev-vdW-DF2": -0.19, "r²SCAN+rVV10": -0.36, "optB88-vdW": -0.2, "RPBE": -0.32, "range": "0.17 eV, 64% of their mean size (0.17 eV without RPBE)", "signs": "agree"}, "rates": {"about": "By transition-state theory, at kT/h over the highest in free energy of the top and the two sides, with no tunnelling, diffusion or count of equivalent paths. Where two fragments meet, a constant is per site, and is to be multiplied by both coverages. The adsorbate's atoms vibrate harmonically on a rigid slab, with imaginary modes and those under 50 cm⁻¹ raised to that, which understates the entropy of what is loosely bound.", "°C": [200, 300, 400], "forward": {"rev-vdW-DF2_zero_point_change_to_the_top_eV": 0.0, "rev-vdW-DF2_prefactor_over_the_top_at_300_°C_per_s": "9.4e+12", "log10_rate_constant_per_s": {"rev-vdW-DF2": [12.5, 12.6, 12.7], "r²SCAN+rVV10": [13.0, 13.0, 13.0], "optB88-vdW": [12.9, 13.0, 13.0], "RPBE": [13.0, 13.1, 13.1], "range": [0.5, 0.5, 0.4], "range_without_RPBE": [0.5, 0.4, 0.3]}}, "backward": {"rev-vdW-DF2_zero_point_change_to_the_top_eV": -0.01, "rev-vdW-DF2_prefactor_over_the_top_at_300_°C_per_s": "4.1e+12", "log10_rate_constant_per_s": {"rev-vdW-DF2": [10.2, 10.6, 10.9], "r²SCAN+rVV10": [8.8, 9.5, 10.0], "optB88-vdW": [10.5, 10.9, 11.2], "RPBE": [9.3, 10.0, 10.4], "range": [1.7, 1.4, 1.2], "range_without_RPBE": [1.7, 1.4, 1.2]}}}, "in_rev-vdW-DF2": {"apart": {"SiCl3*": "Cl to 1 Mo (×2); Si to 1 Mo and 1 Si", "Cl*": "Cl to 1 Mo", "SiCl2*": "Cl to 1 Mo; Si to 2 Mo and 2 Si"}, "along_the_path": {"before": {"eV_against_the_top_on_the_structures_mesh": -0.02, "parting_Si2–Cl4_Å": 2.43, "bonded": "Si to 1 Mo; Cl to 1 Mo"}, "top": {"eV_against_the_top_on_the_structures_mesh": 0.0, "parting_Si2–Cl4_Å": 2.83, "bonded": "Si to 1 Mo; Cl to 1 Mo"}, "after": {"eV_against_the_top_on_the_structures_mesh": -0.1, "parting_Si2–Cl4_Å": 3.85, "bonded": "Si to 1 Mo; Cl to 1 Mo"}}, "at_the_top": {"bonds_to_the_slab_Å": {"Si2–Mo(s)": [2.43], "Cl4–Mo(s)": [2.52]}, "own_bonds_Å": {"Cl1–Si2": 2.08, "Si2–Cl3": 2.08}, "bader_charge_e": -0.63, "bader_charges_e": {"Cl1": -0.73, "Si2": 1.42, "Cl3": -0.73, "Cl4": -0.59}, "work_function_eV": {"clean": 4.45, "with_it": 5.09}, "d_band_centre_of_the_bonded_atoms_when_clean_eV": -0.11, "largest_move_of_a_slab_atom_Å": 0.15, "wavenumbers_cm-1": "74i 25 46 54 94 122 136 156 220 249 499 502", "structure_Å": "Cl1 0.00 0.00 3.53; Si2 1.62 -0.29 2.25; Cl3 3.23 -0.60 3.53; Cl4 2.14 2.48 2.34; Mo(s) 1.49 -1.02 -0.07; Mo(s) 2.32 3.32 -0.03"}}, "notes": ["In RPBE the top lies below the reactants or the products, so the barrier is only the rise to the higher of those."], "run_times": ["a search for a fragment's poses with the learned potential PET-MAD (88 atoms): 612 s on 16 vCPUs (Intel Xeon).", "a search for a step's saddles with the learned potential PET-MAD (88 atoms): 510 s on 16 vCPUs (AMD EPYC).", "rev-vdW-DF2 search for a saddle and its ends in our DFT code, with the learned potential PET-MAD choosing the steps (88 atoms): 438 s on 16 vCPUs (AMD EPYC).", "rev-vdW-DF2 relaxation of a slab in our DFT code (84 atoms): 23 s on 16 vCPUs (AMD EPYC).", "rev-vdW-DF2 single point on a slab in our DFT code, with a search for lower electronic states, 3 runs (84 to 88 atoms): 23 to 313 s each on 16 vCPUs (AMD EPYC).", "r²SCAN+rVV10 single point on a slab in our DFT code, with a search for lower electronic states, 2 runs (84 to 88 atoms): 89 to 245 s each on 16 vCPUs (AMD EPYC, Intel Xeon).", "optB88-vdW single point on a slab in our DFT code, with a search for lower electronic states, 2 runs (84 to 88 atoms): 34 to 52 s each on 16 vCPUs (AMD EPYC).", "RPBE single point on a slab in our DFT code, with a search for lower electronic states, 2 runs (84 to 88 atoms): 34 to 37 s each on 16 vCPUs (AMD EPYC).", "searches for saddles and their ends with a learned potential, and not DFT (88 atoms): 21 s on one shared H100.", "rev-vdW-DF2 force constants of an adsorbate by finite differences in our DFT code (88 atoms): 302 s on 16 vCPUs (AMD EPYC)."]}